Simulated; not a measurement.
{"formula": "Rb3TaPoSe3", "space_group": "R3m", "property": "relaxed structure and formation energy", "method": {"name": "r²SCAN+rVV10", "program": "our DFT code", "known_error": "On compounds with a large volume per atom in our tests, it missed measured formation enthalpies by 0.06 eV per atom and volumes by 1.7% on average."}, "notes": ["A learned potential took the relaxation's first steps, and DFT finished it. No distortion of lower symmetry was looked for, except any that an order of spins or orbitals brings, so the crystal may be unstable against one.", "The values with spin–orbit coupling rest on a further run, with no atom moved. All the others leave it out. In our tests on six compounds, our DFT code and VASP differed by 0.01 eV per atom on average in the coupling's effect on the formation energy.", "The hull is built from a list of measured and predicted phases of these elements, in the same method. Most of those were relaxed by a learned potential and then loosely by DFT, which in a few left the potential's cell as it was.", "In our tests the cohesive energies of 22 transition metals missed by 0.4 eV per atom on average, and a compound carries its elements' errors in proportion.", "Without spin–orbit coupling, which lowers free atoms of Tl, Pb, Bi and Po, the cohesive energy is too high.", "The density takes Po's mass number as 209.", "Our list of phases has no other structure of this formula, so none was compared.", "Nearly all the compounds of Po from which the hull is built are copies of like elements' compounds, so a missing competing phase is likelier than usual.", "Polonium has no stable isotope, so this crystal is radioactive.", "Without spin–orbit coupling, the gap in r²SCAN+rVV10 of a compound of Pb, Bi or Po can be far wider than the real one, as it is in PbTe and Bi₂Te₃.", "With spin–orbit coupling a gap in r²SCAN+rVV10 is usually too narrow, so it needn't be nearer the real one than the gap without."], "structure": {"cell": {"a": 11.247, "c": 8.173}, "sites": [["Rb", "9b", 0.1478, 0.8522, 0], ["Ta", "3a", 0, 0, 0.6233], ["Po", "3a", 0, 0, 0.286], ["Se", "9b", 0.218, 0.782, 0.3899]], "relaxed_in": "r²SCAN+rVV10", "before_relaxation": {"source": "a guess, made by putting other elements into another crystal's structure, with its cell estimated from like compounds, by learned potentials and a fit to DFT's volumes", "space_group": "R3m", "cell": {"a": 11.411, "c": 8.162}, "sites": [["Rb", "9b", 0.1489, 0.8511, 0], ["Ta", "3a", 0, 0, 0.6234], ["Po", "3a", 0, 0, 0.2889], ["Se", "9b", 0.2193, 0.7807, 0.3893]]}}, "values": {"formation_energy_eV_per_atom": -1.156, "energy_above_hull_meV_per_atom": 37, "cohesive_energy_eV_per_atom": 3.83, "band_gap_eV": 2.28, "gap_is_direct": true, "least_direct_gap_eV": 2.28, "density_g_per_cm3": 4.91, "volume_Å3_per_atom": 37.3, "magnetic_order": "none", "formation_energy_with_spin_orbit_eV_per_atom": -1.135, "band_gap_with_spin_orbit_eV": 1.85, "least_direct_gap_with_spin_orbit_eV": 1.85, "dimensions_of_bonding": 3, "is_polar": true, "nearest_neighbours_Å": {"Ta–Se": 2.39, "Ta–Po": 2.76, "Rb–Se": 3.46}, "neighbours": {"Rb": "5 Se (2 at 3.46, 1 at 3.47 and 2 at 4.00 Å) and 2 Po at 3.63 and 3.71 Å", "Ta": "3 Se at 2.39 Å and 1 Po at 2.76 Å [TaSe₃, with angles of 109°]", "Po": "1 Ta at 2.76 Å", "Se": "1 Ta at 2.39 Å and 5 Rb (2 at 3.46, 1 at 3.47 and 2 at 4.00 Å)"}, "lowest_mixture_of_other_formulas": [{"formula": "Rb3TaSe4", "space_group": "Pnma", "share_of_atoms": 0.5, "formation_energy_eV_per_atom": -1.35, "structure_is_by_analogy": true}, {"formula": "RbTa2Se4", "space_group": "P-6m2", "share_of_atoms": 0.219, "formation_energy_eV_per_atom": -1.127, "structure_is_from": "our own calculations"}, {"formula": "RbPo", "space_group": "Pbam", "share_of_atoms": 0.156, "formation_energy_eV_per_atom": -0.9, "structure_is_by_analogy": true}, {"formula": "Rb5Po3", "space_group": "I4/mcm", "share_of_atoms": 0.125, "formation_energy_eV_per_atom": -1.044, "structure_is_by_analogy": true}], "energy_above_that_mixture_meV_per_atom": 37}, "notes_on_the_results": {"notes": ["The formation energy is relative to bcc Rb, bcc Ta, simple cubic Po and trigonal Se.", "The relaxed crystal is itself among the listed phases, one built by analogy with a form of Rb₃TaTeSe₃.", "No moments survive from a start with parallel spins.", "The band gap is direct, at the zone-boundary point k = (0, 1, 0.5). Here k is in the reciprocal axes of the conventional cell."]}, "run_times": {"relaxation_and_ground_state": ["The learned potential PET-MAD, first guess at the structure, which DFT may not use (8 atoms): 16 s on 4 vCPUs (Intel Xeon).", "Our DFT code, r²SCAN+rVV10 single point, 2 runs (8 atoms): 20 s (3×3×3 k-mesh) and 84 s (28 k-points, spin-polarised) on 4 vCPUs (Intel Xeon).", "Our DFT code, r²SCAN+rVV10 relaxation (8 atoms, 28 k-points, 11 steps): 4.4 min on 4 vCPUs (Intel Xeon).", "Our DFT code, r²SCAN+rVV10 relaxation (8 atoms, 175 k-points, 3 steps): 51 s on 16 vCPUs (Intel Xeon).", "Our DFT code, r²SCAN+rVV10 single point with band energies, 2 runs (8 atoms, 28 k-points): 29 s (bands at 3 k-points) and 46 s (bands at 33 k-points) on 4 vCPUs (Intel Xeon).", "Our DFT code, r²SCAN+rVV10+SOC single point with band energies, 2 runs (8 atoms, 3×3×3 k-mesh): 47 s (bands at 9 k-points) and 1.7 min (with a search for the band edges over many further k-points) on 16 vCPUs.", "Together these used 84 vCPU-minutes."]}}